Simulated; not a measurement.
{"formula": "Na5Dy4Si4O16F", "space_group": "I-4", "property": "lattice thermal conductivity", "of": {"temperature_K": 600}, "method": {"name": "the phonons' Boltzmann equation with three-phonon, four-phonon and isotope scattering, and wave-like tunnelling between branches, on forces from r²SCAN", "program": "Our DFT code, phono3py 4.13 and FourPhonon 1.3, with our own scripts for the force constants", "known_error": "In our tests near 300 K, some in PBEsol, crystals that were too anharmonic for this method or had imaginary modes came out at 0.3 to 4 times the measured value."}, "notes": ["The crystal is taken as perfectly ordered, and any mixing of its elements on one kind of site, as in a solid solution, would usually lower the conductivity, and greatly if their masses differ widely.", "An element's sites are numbered in the order in which the structure lists them.", "Wavevectors q are in the reciprocal axes of the conventional cell.", "Our tests of these vibrations against measurement had no crystal with a partly filled 4f shell in the core.", "The remaining notes are on the crystal's structure and ground state.", "Dy is calculated as trivalent, with its 4f electrons held in the core, so their moment and levels are left out. Its PAW file is pslibrary's, regenerated with an added f projector that was set by agreement with VASP.", "The gap in r²SCAN is usually too narrow, but the 4f levels that are left out, above all Pr's and Tb's, can really lie inside a wide gap, and make the real one narrower still."], "caution": "Some of these results are doubtful; see the notes after them.", "values": {"conductivity_W_per_m_K": null}, "structure": {"cell": {"a": 11.538, "c": 5.396}, "sites": [["Na", "2a", 0, 0, 0], ["Na", "8g", 0.0891, 0.3946, 0.4897], ["Dy", "8g", 0.1155, 0.8179, 0.4759], ["Si", "8g", 0.1039, 0.247, 0.9888], ["O", "8g", 0.0336, 0.2071, 0.7414], ["O", "8g", 0.0488, 0.1853, 0.2322], ["O", "8g", 0.1097, 0.3873, 0.0179], ["O", "8g", 0.2034, 0.7636, 0.0676], ["F", "2b", 0, 0, 0.5]], "relaxed_in": "r²SCAN", "starting_structure": "a calculated one from the Materials Project"}, "ground_state": {"method": "r²SCAN", "program": "our DFT code", "energy_above_hull_meV_per_atom": 0, "magnetic_order_without_4f_moments": "none"}, "notes_on_the_results": {"notes": ["The conductivity isn't settled, since the calculation gives its phonons a mean width of 9.4% of their frequencies, which is too wide for the method, whose limit is 8%. That width may be the method's error, since the crystal has stiff bonds, with phonons up to 1039 cm⁻¹, and where such bonds swing, as in a molecular ion, this method can overstate four-phonon scattering. Without four-phonon scattering, whose calculated rates are unsure once they are so high, the mean width would be 4.6%. The fitted force constants give no imaginary phonon.", "The solution itself came to 1.14 W/(m K), as a mean over directions. That and the figures below may be far off, and count as no values. In our tests, crystals that were too anharmonic mostly came out at 0.4 to 0.9 times their measured conductivities, but CuI at 4 times. The force constants were fitted to the forces in 70 randomly displaced supercells, with Born charges found by perturbation theory in our DFT code with r²SCAN.", "By direction, the solution came to 1.10 W/(m K) in the plane of a and b, and 1.23 along c.", "The heat capacity is 3.14 MJ/(m³ K). In displacements as large as classical thermal motion's, the cubic forces are 20% of the harmonic ones. The strongest bonds set that figure, which says little of a loosely held atom. Over all the modes, most of which carry little heat, the phonons' widths are on average 9.4% of their frequencies, and would be 4.6% without four-phonon scattering. Four-phonon collisions make 27% of the scattering of those that carry the heat.", "Half of the heat is carried by phonons below 53 cm⁻¹, and nine tenths below 277, in a spectrum that reaches 1039 and whose widest gap runs from 574 to 858. Half is carried by free paths of over 6.5 nm, in modes that hold 0.39% of the heat capacity. Half is carried by phonons that are faster than 2.8 km/s, and half by those that live longer than 2.4 ps. These medians follow whichever modes still carry the heat, so more scattering can raise them.", "By frequency, in steps of 100 cm⁻¹ from zero, the shares of the heat are 79, 6, 7, 3, 1 and 2%, with 3% above 600. By branch, counted from the lowest at each wavevector, the first 6 carry 27, 35, 14, 1, 2 and 0%, and the other 84 together 21%.", "These are the 8 modes with the largest shares of the heat on this mesh of 162 wavevectors, each with its number of equivalent wavevectors, its frequency, speed and lifetime, and their joint share: branch 3 at q = (1/3, 0, 0), ×4, 55 cm⁻¹, 5.3 km/s, 2.6 ps, 9.2%; branch 2 at q = (1/3, 0, 0), ×4, 31 cm⁻¹, 3.0 km/s, 6.4 ps, 7.1%; branch 2 at q = (1/3, 0, 1/9), ×8, 40 cm⁻¹, 3.1 km/s, 3.3 ps, 6.3%; branch 1 at q = (1/3, 0, 1/9), ×8, 36 cm⁻¹, 2.9 km/s, 3.7 ps, 6.0%; branch 1 at q = (1/3, 0, 0), ×4, 29 cm⁻¹, 3.0 km/s, 5.1 ps, 5.7%; branch 2 at q = (1/3, 1/3, 1/9), ×8, 50 cm⁻¹, 2.9 km/s, 2.8 ps, 4.0%; branch 2 at q = (0, 0, 1/9), ×2, 22 cm⁻¹, 3.2 km/s, 9.4 ps, 3.7%; branch 1 at q = (0, 0, 1/9), ×2, 22 cm⁻¹, 3.2 km/s, 9.4 ps, 3.7%. The modes nearest Γ also stand for the longer waves that the mesh misses, so their shares, and those of the lowest frequencies, depend on the mesh. The four-phonon rates are sampled at random, so the lifetime and share of a mode that is scattered mostly that way can be far off.", "It would be 26% higher without four-phonon scattering, the same with one isotope of each element, and the same by relaxation times. Tunnelling between modes gives 58% of it, or 0.66 W/(m K), which is left out of the shares of the heat above. Our own correction for the longest sound waves, which phono3py's mesh samples poorly, gives 9% of the conductivity. In grains of 100 nm, whose walls scatter every phonon, it is 1.10 W/(m K), or 96% as much. That includes 0.66 W/(m K) of tunnelling, which was calculated again with the walls' scattering added to the modes' widths. Of the heat in those grains, tunnelling aside, half is carried below 54 cm⁻¹ and nine tenths below 298, and the lowest three branches carry 73%. With tunnelling, the conductivity within such a grain is 1.06 W/(m K) along a, 1.06 along b and 1.18 along c. Tunnelling isn't calculated again for the mean values without four-phonon scattering and with one isotope of each element, but is held at 0.66 W/(m K).", "By the fitted force constants, the lowest optical mode at Γ is 86 cm⁻¹, with 59% of its kinetic energy on Na (33% on Na1 and 26% on Na2), 26% on Dy and 11% on O; and the lowest mode of the waves that double the cell, at q = (1/2, 1/2, 0), is 51 cm⁻¹, moving the atoms mostly along c, with 66% of its kinetic energy on Dy and 20% on O. A mode can be low because its atoms are heavy, so these shares needn't show which atom is held most loosely.", "At 600 K its phonons are strongly damped. Heat then also shifts their frequencies, which is left out, and can change the value by a third or more. The widths and the four-phonon share may be too high, and the conductivity too low, since the crystal has stiff bonds, with phonons up to 1039 cm⁻¹, and where such bonds swing, as in a molecular ion, this method can overstate four-phonon scattering. The 4f levels of Dy, which scatter phonons and hold heat in a real crystal, are left out.", "A separate calculation of its harmonic spectrum, by frozen waves, found no imaginary mode at its own wavevectors."]}, "run_times": {"this_property": ["Drawing of randomly displaced supercells: 4 s on 4 vCPUs (AMD EPYC).", "Our DFT code, r²SCAN single point, 74 runs: from 13 s (150 atoms, 2 k-points) to 46 s (150 atoms, 2×2×2 k-mesh) on 16 vCPUs (AMD EPYC), summing to 27 min.", "Our DFT code, r²SCAN DFPT permittivity and Born charges with their ground state (30 atoms, 24 k-points): 1.8 min on 16 vCPUs (AMD EPYC).", "phono3py and FourPhonon, phonon Boltzmann transport with three-phonon scattering and randomly sampled four-phonon processes, after a fit of force constants to given forces (30 atoms, 162 three-phonon q-points): 8.0 min on 16 vCPUs (AMD EPYC).", "Together these used 9.9 vCPU-hours."]}}